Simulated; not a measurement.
{"formula": "K2AgCuCl6", "space_group": "C2/m", "property": "magnetic ground state among collinear orders", "method": {"name": "r²SCAN+U+rVV10 (U = 3 eV on Cu)", "program": "dft", "known_error": "It can choose the wrong order, or give one to a crystal that really has none, and on three antiferromagnets of divalent Cu in our tests, r²SCAN with a U made the strongest coupling 1.3 to 1.9 times the measured one. Its competing phases and elements may have used any of our builds. Put on one zero, their energies agreed within 0.13 meV per atom in nine of ten, but about one magnetic run in fifty ended in another state."}, "notes": ["The moments are spins alone, and a site's is that within a sphere whose radius is about 0.4 of its atom's shortest bond.", "A label such as Cl1 counts that element's sites, in the structure's order."], "caution": "Some of these results are doubtful; see the notes after them.", "structure": {"cell": {"a": 9.515, "b": 10.094, "c": 6.808, "beta": 132.99}, "sites": [["K", "4g", 0, 0.2529, 0], ["Ag", "2c", 0, 0, 0.5], ["Cu", "2d", 0, 0.5, 0.5], ["Cl", "4h", 0, 0.2746, 0.5], ["Cl", "4i", 0.1968, 0, 0.979], ["Cl", "4i", 0.3019, 0, 0.5854]], "relaxed_in": "r²SCAN+U+rVV10 (U = 3 eV on Cu)", "starting_structure": "a calculated one from the Alexandria database"}, "values": {"magnetic_order": "antiferromagnetic", "kind_of_order_is_decided_in_this_method": true, "net_moment_μB_per_formula_unit": 0.0, "site_moments_μB": {"Ag": [0.15, -0.15], "Cu": [0.4, -0.4], "Cl1": [0.05, -0.05], "Cl2": [0.05, -0.05]}, "list_of_orders": [{"order": "the ground state's order (spins opposed in all of the Cu–Cu pairs at 6.86 Å and none at 6.89 Å)", "energy_meV_per_magnetic_atom": -8.4}, {"order": "spins opposed in none of the Cu–Cu pairs at 6.86 Å and all at 6.89 Å (0.3 μB on Cu)", "energy_meV_per_magnetic_atom": -7.4}, {"order": "spins opposed in all of the Cu–Cu pairs at 6.86 Å and all at 6.89 Å (0.3 μB on Cu)", "energy_meV_per_magnetic_atom": -6.3}, {"order": "parallel spins (0.2 μB on Cu)", "energy_meV_per_magnetic_atom": 0}]}, "ground_state": {"method": "r²SCAN+U+rVV10", "program": "dft", "energy_above_hull_meV_per_atom": 21}, "notes_on_the_results": {"notes": ["By their coarse meshes of k-points, the list's energies can be several meV off.", "Spins are opposed in all of the Cu–Cu pairs at 6.81 Å and in none at 6.94 Å. The spins form alternating (001) layers, 5.0 Å apart.", "This is the lowest state found from 13 collinear starts. The list's distances and energies, per Cu, are from rougher runs with fewer k-points, on the structure relaxed from parallel spins. With the two compared states relaxed and with the full k-points, this state lies 21 meV per Cu below parallel spins. The list leaves out the state without moments, which lies at +6.2.", "This order ends lower than in the list, after a relaxation that strains the crystal by up to 2.6% and shifts atoms by up to 0.10 Å.", "The electrons with a U may settle in several states, and this is the lowest that a search found in this cell.", "The crystal comes out as a metal with its U, which suits insulators: a U favours moments, and an order of charges or orbitals that would open a gap can be missed."]}}